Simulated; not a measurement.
{"formula": "K2NaNbOF5", "space_group": "I4mm", "property": "magnetic ordering temperature, exchange couplings and magnons", "method": {"name": "r²SCAN fit to collinear orders' energies, with a classical Monte Carlo", "program": "The DFT code and UppASD 6.0.2", "known_error": "On insulators in our tests, it came within a quarter of the measured ordering temperature for 8 of 17, and was mostly too high."}, "notes": ["These values belong to the calculated collinear order, which may well not be the real one, and another order would have others.", "The couplings are from the energies of collinear orders, with the relaxed crystal held. 14 runs were made, in cells of up to 40 atoms. The k-meshes have 16 to 36 points.", "The Curie–Weiss temperature is much rougher than an ordering temperature, and can have the wrong sign where couplings compete.", "A coupling's neighbours are the number of such pairs that an atom of its first site has, on average.", "With the same couplings, quantum spins S would have mean-field and Curie–Weiss temperatures (S + 1)/S times as large as these classical ones.", "The remaining notes are on the crystal's structure and ground state.", "r²SCAN can choose the wrong magnetic order, or give one to a crystal that really has none."], "caution": "Some of these results are doubtful; see the notes after them.", "values": {"neel_temperature_K": 0.51, "mean_field_temperature_K": 1.2, "curie_weiss_temperature_K": -1.2, "model_keeps_the_order": true, "magnon_bandwidth_meV": 0.63, "fastest_magnon_speed_km_per_s": 0.41, "mean_spins_with_what_they_induce_μB": {"Nb": 1.0}, "chief_couplings": [{"pair": "Nb–Nb", "distance_Å": 6.0, "neighbours": 8, "spins": "half opposed", "J_meV": 0.0}, {"pair": "Nb–Nb", "distance_Å": 6.03, "neighbours": 4, "spins": "opposed", "J_meV": -0.08}, {"pair": "Nb–Nb", "distance_Å": 8.53, "neighbours": 4, "spins": "parallel", "J_meV": 0.0}]}, "structure": {"cell": {"a": 6.029, "c": 8.452}, "sites": [["K", "4b", 0, 0.5, 0], ["Na", "2a", 0, 0, 0.2384], ["Nb", "2a", 0, 0, 0.7566], ["O", "2a", 0, 0, 0.9666], ["F", "2a", 0, 0, 0.5042], ["F", "8c", 0.2401, 0.2401, 0.7266]], "relaxed_in": "r²SCAN", "starting_structure": "a calculated one from the Alexandria database"}, "ground_state": {"method": "r²SCAN", "program": "dft", "energy_above_hull_meV_per_atom": 30, "magnetic_order": "antiferromagnetic", "kind_of_order_is_decided_in_this_method": false}, "notes_on_the_results": {"notes": ["They are fitted to E = −Σ J e·e over pairs of unit vectors, so a positive J favours parallel spins. There are 4 couplings, out to 8.5 Å, which take in those of longer bonds. Of the couplings, 1 is too small to tell from none, and taken as none. The fit misses the energies by 0.00 meV per spin, where those energies span 0.32 meV per spin.", "All of one atom's couplings add up to: Nb +0.31 meV. In such a sum each counts as positive where it favours this order. In the model, parallel spins lie 0.32 meV per spin above this order, with the structure held.", "In the model this order is stable against every small turn, so no spiral, canting or other order lies lower.", "In one direction its order has next to no stiffness, since its layers or chains are hardly coupled or since couplings cancel, and a lone layer or chain of such spins never quite orders. So the Monte Carlo's figure is only an estimate: the temperature at which the order spreads across the finite sample that was simulated, or across one of its layers. Whether and where the real crystal orders would depend on its anisotropy and on quantum fluctuations, which are left out.", "The magnons are from linear spin-wave theory without anisotropy. The long waves' speed in the slowest direction couldn't be settled.", "The remaining notes are on the crystal's structure and ground state.", "The magnetic order is undecided, since the lowest states are too close to rank with confidence.", "The gap depends on the order: in r²SCAN and on the same k-points, another state, with a net moment of 1.0 μB per formula unit, has a gap that is 0.06 eV narrower.", "Without a U, the gap in r²SCAN of a compound with moments on an open d shell can be several times too narrow."]}, "run_times": {"this_property": ["r²SCAN single point, 10 runs (spin-polarised): from 21 s (20 atoms, 36 k-points) to 55 s (40 atoms, 16 k-points) on 4 vCPUs (Intel Xeon), summing to 6.2 min.", "r²SCAN single point, 4 runs (40 atoms, 16 k-points, spin-polarised): 11 to 19 s each on 16 vCPUs (Intel Xeon), summing to 60 s.", "UppASD, classical Heisenberg Monte Carlo temperature scan with the model's ground state and spin waves (2 spins and 16 couplings per cell, supercells of some thousands of spins): 22 s on 16 vCPUs (Intel Xeon).", "Together these used 47 vCPU-minutes."]}}